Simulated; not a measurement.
{"material": "amorphous La₀.₈Be₀.₂O₁.₄ on 4H-SiC", "family": "amorphous insulators on GaN and silicon carbide", "design": {"channel": "4H-SiC", "host": "La", "guest": "Be", "share": 0.2, "nitrogen": 0}, "what": "one periodic stack of amorphous La₀.₈Be₀.₂O₁.₄ and 4H-SiC(0001), with two interfaces", "formula": "Be8La32C120H24O68Si120", "method": "Quenched from the melt with the learned potential PET-MAD, and partly relaxed in r²SCAN with the channel's inner planes held. The barriers use this stack's line-up, HSE06 edges for the channel, and dielectric-dependent PBE0 edges for the vibrating glass. The channel is two mirrored halves, whose backs are capped with hydrogen and face each other across a gap.", "check_against_measurements": {"summary": "Barriers for holes were compared with 18 photoemission values from three groups, mostly of simple oxides on GaN. A change of insulator within one group's values was 0.63 eV off, against 1.03 eV for predicting no change, but among the metal oxides alone it was hardly better than predicting no change. Barriers for electrons failed the same check (1.6 eV off, no better than no change), and oxynitrides, the interface's own dipole and the other properties are unchecked.", "properties": {"barrier for holes": {"bar": "missed, with an error in a change of 0.63 eV, where 0.5 was allowed and predicting no change gives 1.03", "least_change_taken_as_resolved": "0.65 eV"}}, "failed": {"barrier for electrons": "an error in a change of 1.63 eV, against a bar of 0.50 and 1.60 for predicting no change"}}, "known_limit": "Against 12 measured cases on GaN and SiC, ten of this method's conduction edges were within about 0.8 eV, as often high as low. MgO's was about 3 eV too low, and that of an oxide of Al and Ti 1.5 eV too high. So a change in the barrier for electrons between insulators was no better than predicting none.", "caveats": ["By our own rule, a cell is partly crystallised if its cations' strongest Bragg peak is over half a perfect crystal's. Glassy ones have 0.15 to 0.4 of it, and some lie between.", "The hybrid's gaps of these glasses can miss those of real films by about 2 eV either way. Silica's is 9.9 eV against a measured 8.9 (Afanas'ev and Stesmans, 2000), and MgO's barriers on GaN are 2.3 eV for holes and 0.1 for electrons, against a measured 1.2 and 2.8 (Supardan and colleagues, 2019)."], "quench_ps": 13.8, "partly_crystallised": false, "strongest_bragg_peak_of_the_cations": 0.387, "barriers_ev": {"electrons": 0.632, "holes": 1.468}, "r2scan_gap_at_one_k_point_ev": 0.314, "largest_force_left_ev_angstrom": 0.098, "structure_from_learned_potential": {"lattice_angstrom": [[9.228, 5.328, 0.0], [-9.228, 5.328, 0.0], [0.0, 0.0, 46.508]], "sites_fractional": [["Si", 0.0019, 0.4998, 0.5834], ["Si", 0.1611, 0.8319, 0.5887], ["Si", 0.9974, 0.9962, 0.5905], ["Si", 0.1689, 0.3356, 0.5903], ["Si", 0.3306, 0.6676, 0.5905], ["Si", 0.3301, 0.1628, 0.5912], ["Si", 0.5015, 0.5004, 0.5907], ["Si", 0.6673, 0.8339, 0.5917], ["Si", 0.4986, 0.9994, 0.5902], ["Si", 0.6646, 0.3302, 0.5849], ["Si", 0.8321, 0.6617, 0.5898], ["Si", 0.8362, 0.1694, 0.5899], ["C", 0.1669, 0.6679, 0.5745], ["C", 0.332, 0.9989, 0.5759], ["C", 0.1657, 0.1662, 0.5766], ["C", 0.3348, 0.5018, 0.5764], ["C", 0.4994, 0.8329, 0.5767], ["C", 0.4977, 0.3316, 0.5759], ["C", 0.6671, 0.6663, 0.5764], ["C", 0.8326, 0.0008, 0.5764], ["C", 0.6667, 0.1646, 0.5754], ["C", 0.8321, 0.4967, 0.5744], ["C", 0.9952, 0.83, 0.5751], ["C", 0.0021, 0.3328, 0.5748], ["Si", 0.1673, 0.6671, 0.5344], ["Si", 0.3329, 0.9999, 0.5356], ["Si", 0.1664, 0.1664, 0.536], ["Si", 0.334, 0.5006, 0.5358], ["Si", 0.5, 0.833, 0.536], ["Si", 0.4991, 0.3329, 0.5351], ["Si", 0.6667, 0.6674, 0.5359], ["Si", 0.833, 0.9997, 0.5359], ["Si", 0.6664, 0.1656, 0.5348], ["Si", 0.8332, 0.4998, 0.5339], ["Si", 0.9988, 0.8332, 0.5352], ["Si", 0.0007, 0.3328, 0.5345], ["C", 0.1667, 0.5, 0.5217], ["C", 0.3333, 0.8333, 0.5217], ["C", 0.1667, 1.0, 0.5217], ["C", 0.3333, 0.3333, 0.5217], ["C", 0.5, 0.6667, 0.5217], ["C", 0.5, 0.1667, 0.5217], ["C", 0.6667, 0.5, 0.5217], ["C", 0.8333, 0.8333, 0.5217], ["C", 0.6667, 1.0, 0.5217], ["C", 0.8333, 0.3333, 0.5217], ["C", 0.0, 0.6667, 0.5217], ["C", 0.0, 0.1667, 0.5217], ["Si", 0.1667, 0.5, 0.481], ["Si", 0.3333, 0.8333, 0.481], ["Si", 0.1667, 1.0, 0.481], ["Si", 0.3333, 0.3333, 0.481], ["Si", 0.5, 0.6667, 0.481], ["Si", 0.5, 0.1667, 0.481], ["Si", 0.6667, 0.5, 0.481], ["Si", 0.8333, 0.8333, 0.481], ["Si", 0.6667, 1.0, 0.481], ["Si", 0.8333, 0.3333, 0.481], ["Si", 0.0, 0.6667, 0.481], ["Si", 0.0, 0.1667, 0.481], ["C", 0.1667, 0.6667, 0.4674], ["C", 0.3333, 0.0, 0.4674], ["C", 0.1667, 0.1667, 0.4674], ["C", 0.3333, 0.5, 0.4674], ["C", 0.5, 0.8333, 0.4674], ["C", 0.5, 0.3333, 0.4674], ["C", 0.6667, 0.6667, 0.4674], ["C", 0.8333, 0.0, 0.4674], ["C", 0.6667, 0.1667, 0.4674], ["C", 0.8333, 0.5, 0.4674], ["C", 0.0, 0.8333, 0.4674], ["C", 0.0, 0.3333, 0.4674], ["Si", 0.1667, 0.6667, 0.4268], ["Si", 0.3333, 0.0, 0.4268], ["Si", 0.1667, 0.1667, 0.4268], ["Si", 0.3333, 0.5, 0.4268], ["Si", 0.5, 0.8333, 0.4268], ["Si", 0.5, 0.3333, 0.4268], ["Si", 0.6667, 0.6667, 0.4268], ["Si", 0.8333, 0.0, 0.4268], ["Si", 0.6667, 0.1667, 0.4268], ["Si", 0.8333, 0.5, 0.4268], ["Si", 0.0, 0.8333, 0.4268], ["Si", 0.0, 0.3333, 0.4268], ["C", 1.0, 0.5, 0.4134], ["C", 0.1667, 0.8333, 0.4134], ["C", 0.0, 0.0, 0.4134], ["C", 0.1667, 0.3333, 0.4134], ["C", 0.3333, 0.6667, 0.4134], ["C", 0.3333, 0.1667, 0.4134], ["C", 0.5, 0.5, 0.4134], ["C", 0.6667, 0.8333, 0.4134], ["C", 0.5, 1.0, 0.4134], ["C", 0.6667, 0.3333, 0.4134], ["C", 0.8333, 0.6667, 0.4134], ["C", 0.8333, 0.1667, 0.4134], ["Si", 1.0, 0.5, 0.3727], ["Si", 0.1667, 0.8333, 0.3727], ["Si", 0.0, 0.0, 0.3727], ["Si", 0.1667, 0.3333, 0.3727], ["Si", 0.3333, 0.6667, 0.3727], ["Si", 0.3333, 0.1667, 0.3727], ["Si", 0.5, 0.5, 0.3727], ["Si", 0.6667, 0.8333, 0.3727], ["Si", 0.5, 1.0, 0.3727], ["Si", 0.6667, 0.3333, 0.3727], ["Si", 0.8333, 0.6667, 0.3727], ["Si", 0.8333, 0.1667, 0.3727], ["C", 0.1667, 0.6667, 0.3591], ["C", 0.3333, 0.0, 0.3591], ["C", 0.1667, 0.1667, 0.3591], ["C", 0.3333, 0.5, 0.3591], ["C", 0.5, 0.8333, 0.3591], ["C", 0.5, 0.3333, 0.3591], ["C", 0.6667, 0.6667, 0.3591], ["C", 0.8333, 0.0, 0.3591], ["C", 0.6667, 0.1667, 0.3591], ["C", 0.8333, 0.5, 0.3591], ["C", 0.0, 0.8333, 0.3591], ["C", 0.0, 0.3333, 0.3591], ["H", 0.1667, 0.6667, 0.3361], ["H", 0.3333, 0.0, 0.3361], ["H", 0.1667, 0.1667, 0.3361], ["H", 0.3333, 0.5, 0.3361], ["H", 0.5, 0.8333, 0.3361], ["H", 0.5, 0.3333, 0.3361], ["H", 0.6667, 0.6667, 0.3361], ["H", 0.8333, 0.0, 0.3361], ["H", 0.6667, 0.1667, 0.3361], ["H", 0.8333, 0.5, 0.3361], ["H", 0.0, 0.8333, 0.3361], ["H", 0.0, 0.3333, 0.3361], ["Si", 0.0037, 0.5041, 0.9977], ["Si", 0.1661, 0.8403, 0.9986], ["Si", 0.9994, 0.0019, 0.9995], ["Si", 0.1692, 0.3331, 0.9972], ["Si", 0.3363, 0.6679, 0.9991], ["Si", 0.3423, 0.1728, 0.0009], ["Si", 0.502, 0.5002, 0.0023], ["Si", 0.6651, 0.8347, 0.9994], ["Si", 0.4975, 0.9982, 0.998], ["Si", 0.6687, 0.3364, 0.0008], ["Si", 0.8333, 0.674, 0.0002], ["Si", 0.8333, 0.1717, 0.9981], ["C", 0.1687, 0.6714, 0.0116], ["C", 0.3345, 0.0021, 0.0129], ["C", 0.1697, 0.168, 0.0122], ["C", 0.3329, 0.4998, 0.0129], ["C", 0.5001, 0.8349, 0.013], ["C", 0.5043, 0.3362, 0.0153], ["C", 0.6664, 0.6701, 0.014], ["C", 0.8329, 0.0034, 0.0122], ["C", 0.6655, 0.1669, 0.0123], ["C", 0.8366, 0.5045, 0.0123], ["C", 0.0006, 0.8371, 0.0135], ["C", 0.0026, 0.3362, 0.0116], ["Si", 0.1669, 0.6675, 0.0533], ["Si", 0.3335, 1.0, 0.0539], ["Si", 0.167, 0.167, 0.0536], ["Si", 0.3325, 0.4997, 0.0539], ["Si", 0.4999, 0.8337, 0.0538], ["Si", 0.5007, 0.3335, 0.0551], ["Si", 0.6667, 0.6676, 0.0544], ["Si", 0.8332, 0.0008, 0.0536], ["Si", 0.6663, 0.1662, 0.0536], ["Si", 0.8343, 0.5008, 0.0537], ["Si", 0.0004, 0.8341, 0.0541], ["Si", 0.0006, 0.3339, 0.0532], ["C", 0.1667, 0.5, 0.0676], ["C", 0.3333, 0.8333, 0.0676], ["C", 0.1667, 1.0, 0.0676], ["C", 0.3333, 0.3333, 0.0676], ["C", 0.5, 0.6667, 0.0676], ["C", 0.5, 0.1667, 0.0676], ["C", 0.6667, 0.5, 0.0676], ["C", 0.8333, 0.8333, 0.0676], ["C", 0.6667, 1.0, 0.0676], ["C", 0.8333, 0.3333, 0.0676], ["C", 0.0, 0.6667, 0.0676], ["C", 0.0, 0.1667, 0.0676], ["Si", 0.1667, 0.5, 0.1083], ["Si", 0.3333, 0.8333, 0.1083], ["Si", 0.1667, 1.0, 0.1083], ["Si", 0.3333, 0.3333, 0.1083], ["Si", 0.5, 0.6667, 0.1083], ["Si", 0.5, 0.1667, 0.1083], ["Si", 0.6667, 0.5, 0.1083], ["Si", 0.8333, 0.8333, 0.1083], ["Si", 0.6667, 1.0, 0.1083], ["Si", 0.8333, 0.3333, 0.1083], ["Si", 0.0, 0.6667, 0.1083], ["Si", 0.0, 0.1667, 0.1083], ["C", 0.1667, 0.6667, 0.1218], ["C", 0.3333, 0.0, 0.1218], ["C", 0.1667, 0.1667, 0.1218], ["C", 0.3333, 0.5, 0.1218], ["C", 0.5, 0.8333, 0.1218], ["C", 0.5, 0.3333, 0.1218], ["C", 0.6667, 0.6667, 0.1218], ["C", 0.8333, 0.0, 0.1218], ["C", 0.6667, 0.1667, 0.1218], ["C", 0.8333, 0.5, 0.1218], ["C", 0.0, 0.8333, 0.1218], ["C", 0.0, 0.3333, 0.1218], ["Si", 0.1667, 0.6667, 0.1624], ["Si", 0.3333, 0.0, 0.1624], ["Si", 0.1667, 0.1667, 0.1624], ["Si", 0.3333, 0.5, 0.1624], ["Si", 0.5, 0.8333, 0.1624], ["Si", 0.5, 0.3333, 0.1624], ["Si", 0.6667, 0.6667, 0.1624], ["Si", 0.8333, 0.0, 0.1624], ["Si", 0.6667, 0.1667, 0.1624], ["Si", 0.8333, 0.5, 0.1624], ["Si", 0.0, 0.8333, 0.1624], ["Si", 0.0, 0.3333, 0.1624], ["C", 1.0, 0.5, 0.1758], ["C", 0.1667, 0.8333, 0.1758], ["C", 0.0, 0.0, 0.1758], ["C", 0.1667, 0.3333, 0.1758], ["C", 0.3333, 0.6667, 0.1758], ["C", 0.3333, 0.1667, 0.1758], ["C", 0.5, 0.5, 0.1758], ["C", 0.6667, 0.8333, 0.1758], ["C", 0.5, 1.0, 0.1758], ["C", 0.6667, 0.3333, 0.1758], ["C", 0.8333, 0.6667, 0.1758], ["C", 0.8333, 0.1667, 0.1758], ["Si", 1.0, 0.5, 0.2166], ["Si", 0.1667, 0.8333, 0.2166], ["Si", 0.0, 0.0, 0.2166], ["Si", 0.1667, 0.3333, 0.2166], ["Si", 0.3333, 0.6667, 0.2166], ["Si", 0.3333, 0.1667, 0.2166], ["Si", 0.5, 0.5, 0.2166], ["Si", 0.6667, 0.8333, 0.2166], ["Si", 0.5, 1.0, 0.2166], ["Si", 0.6667, 0.3333, 0.2166], ["Si", 0.8333, 0.6667, 0.2166], ["Si", 0.8333, 0.1667, 0.2166], ["C", 0.1667, 0.6667, 0.2301], ["C", 0.3333, 0.0, 0.2301], ["C", 0.1667, 0.1667, 0.2301], ["C", 0.3333, 0.5, 0.2301], ["C", 0.5, 0.8333, 0.2301], ["C", 0.5, 0.3333, 0.2301], ["C", 0.6667, 0.6667, 0.2301], ["C", 0.8333, 0.0, 0.2301], ["C", 0.6667, 0.1667, 0.2301], ["C", 0.8333, 0.5, 0.2301], ["C", 0.0, 0.8333, 0.2301], ["C", 0.0, 0.3333, 0.2301], ["H", 0.1667, 0.6667, 0.2531], ["H", 0.3333, 0.0, 0.2531], ["H", 0.1667, 0.1667, 0.2531], ["H", 0.3333, 0.5, 0.2531], ["H", 0.5, 0.8333, 0.2531], ["H", 0.5, 0.3333, 0.2531], ["H", 0.6667, 0.6667, 0.2531], ["H", 0.8333, 0.0, 0.2531], ["H", 0.6667, 0.1667, 0.2531], ["H", 0.8333, 0.5, 0.2531], ["H", 0.0, 0.8333, 0.2531], ["H", 0.0, 0.3333, 0.2531], ["O", 0.5691, 0.2065, 0.8716], ["O", 0.5844, 0.9447, 0.8483], ["La", 0.5089, 0.6375, 0.9329], ["Be", 0.7129, 0.7482, 0.8725], ["La", 0.5481, 0.3133, 0.6573], ["La", 0.9946, 0.4573, 0.6522], ["O", 0.8598, 0.7529, 0.7167], ["O", 0.47, 0.9169, 0.8991], ["La", 0.3833, 0.9896, 0.8546], ["Be", 0.9749, 0.1176, 0.793], ["La", 0.5971, 0.5755, 0.7331], ["O", 0.4464, 0.0958, 0.6835], ["O", 0.3454, 0.6655, 0.9638], ["O", 0.6787, 0.8481, 0.8941], ["O", 0.5027, 0.4905, 0.6251], ["O", 0.91, 0.1743, 0.766], ["O", 0.328, 0.3381, 0.8527], ["O", 0.8464, 0.1942, 0.624], ["O", 0.1475, 0.1955, 0.7979], ["La", 0.1676, 0.3835, 0.7314], ["La", 0.0891, 0.1648, 0.8551], ["O", 0.0147, 0.4956, 0.7464], ["O", 0.8874, 0.1499, 0.819], ["Be", 0.8355, 0.2004, 0.7919], ["Be", 0.9368, 0.8943, 0.8218], ["La", 0.0449, 0.7126, 0.7259], ["O", 0.5082, 0.0117, 0.6248], ["O", 0.5079, 0.4847, 0.967], ["O", 0.8153, 0.4913, 0.844], ["O", 0.8269, 0.1781, 0.9625], ["O", 0.2202, 0.7309, 0.8393], ["O", 0.6428, 0.5627, 0.7858], ["La", 0.2339, 0.6811, 0.7913], ["La", 0.0589, 0.375, 0.9245], ["La", 0.5913, 0.1524, 0.9261], ["O", 0.1632, 0.3479, 0.6248], ["O", 0.0401, 0.7339, 0.7829], ["O", 0.3603, 0.5758, 0.8078], ["La", 0.8158, 0.7711, 0.6606], ["Be", 0.5827, 0.9024, 0.8805], ["O", 0.4858, 0.9878, 0.9627], ["O", 0.6583, 0.8289, 0.9638], ["O", 0.9952, 0.0016, 0.9639], ["O", 0.3562, 0.3206, 0.6783], ["O", 0.7699, 0.6532, 0.8919], ["La", 0.6918, 0.0456, 0.6627], ["La", 0.2583, 0.7687, 0.9293], ["O", 0.1647, 0.8588, 0.9631], ["O", 0.0613, 0.3629, 0.8643], ["La", 0.3667, 0.188, 0.7213], ["O", 0.2959, 0.5685, 0.9085], ["O", 0.2061, 0.9329, 0.894], ["O", 0.0861, 0.6677, 0.6794], ["La", 0.3955, 0.3774, 0.8012], ["La", 0.5738, 0.4289, 0.8715], ["O", 0.368, 0.589, 0.7146], ["La", 0.8258, 0.0059, 0.9319], ["O", 0.8067, 0.2085, 0.9044], ["O", 0.006, 0.5095, 0.962], ["O", 0.7218, 0.09, 0.7139], ["La", 0.188, 0.0737, 0.9336], ["La", 0.3039, 0.8736, 0.6591], ["La", 0.3691, 0.5417, 0.6611], ["O", 0.824, 0.825, 0.8448], ["La", 0.1162, 0.1654, 0.6618], ["O", 0.3722, 0.3709, 0.7513], ["O", 0.1487, 0.8191, 0.6225], ["O", 0.3335, 0.164, 0.6257], ["La", 0.8022, 0.2559, 0.8547], ["La", 0.8316, 0.5448, 0.934], ["O", 0.4292, 0.1524, 0.804], ["O", 0.6723, 0.8364, 0.6263], ["O", 0.474, 0.8319, 0.6843], ["O", 0.1054, 0.3723, 0.6819], ["La", 0.8271, 0.5293, 0.7962], ["O", 0.7319, 0.263, 0.7959], ["O", 0.1718, 0.3247, 0.9618], ["O", 0.0963, 0.943, 0.8324], ["O", 0.5361, 0.365, 0.9199], ["O", 0.9946, 0.9856, 0.6248], ["O", 0.9137, 0.9385, 0.791], ["O", 0.5559, 0.6388, 0.856], ["La", 0.1768, 0.9944, 0.7851], ["O", 0.3116, 0.6677, 0.6249], ["O", 0.1203, 0.1418, 0.7179], ["O", 0.8293, 0.6895, 0.9653], ["Be", 0.517, 0.7348, 0.7029], ["O", 0.6163, 0.8074, 0.7315], ["La", 0.6182, 0.801, 0.8139], ["La", 0.8674, 0.9838, 0.7301], ["Be", 0.5643, 0.1838, 0.7857], ["O", 0.6183, 0.3941, 0.7097], ["O", 0.7761, 0.3142, 0.6719], ["La", 0.0009, 0.7285, 0.8668], ["O", 0.8747, 0.9973, 0.6782], ["O", 0.5949, 0.6629, 0.6831], ["O", 0.658, 0.3414, 0.9649], ["O", 0.034, 0.6028, 0.9041], ["O", 0.8284, 0.6298, 0.6236], ["O", 0.052, 0.1407, 0.9057], ["O", 0.2528, 0.9259, 0.7389], ["Be", 0.5112, 0.3492, 0.9543], ["La", 0.4908, 0.9376, 0.7355], ["O", 0.5545, 0.1729, 0.7524], ["La", 0.2944, 0.5603, 0.8594], ["La", 0.7731, 0.3128, 0.7245], ["O", 0.3758, 0.1967, 0.9654], ["O", 0.4591, 0.8596, 0.7842]]}, "structure_after_r2scan": {"lattice_angstrom": [[9.228, 5.328, 0.0], [-9.228, 5.328, 0.0], [0.0, 0.0, 46.508]], "sites_fractional": [["Si", 0.0022, 0.4991, 0.5791], ["Si", 0.1592, 0.8303, 0.5892], ["Si", 0.9958, 0.9942, 0.591], ["Si", 0.1698, 0.3355, 0.5907], ["Si", 0.3314, 0.6667, 0.5909], ["Si", 0.3269, 0.1594, 0.592], ["Si", 0.5016, 0.5017, 0.5916], ["Si", 0.6664, 0.8335, 0.5921], ["Si", 0.4963, 0.9974, 0.5906], ["Si", 0.6637, 0.3284, 0.5809], ["Si", 0.8317, 0.6609, 0.5904], ["Si", 0.8357, 0.1675, 0.5904], ["C", 0.1669, 0.667, 0.5747], ["C", 0.3305, 0.9972, 0.5763], ["C", 0.1646, 0.1653, 0.5772], ["C", 0.335, 0.5011, 0.5768], ["C", 0.4989, 0.8323, 0.577], ["C", 0.4972, 0.3309, 0.577], ["C", 0.667, 0.6659, 0.577], ["C", 0.832, 0.0, 0.5767], ["C", 0.666, 0.1631, 0.5758], ["C", 0.8322, 0.4963, 0.5743], ["C", 0.9946, 0.8289, 0.5755], ["C", 0.0015, 0.3318, 0.5752], ["Si", 0.1682, 0.6677, 0.534], ["Si", 0.332, 0.9994, 0.5359], ["Si", 0.1663, 0.1658, 0.5363], ["Si", 0.3347, 0.5009, 0.5361], ["Si", 0.4998, 0.8325, 0.5362], ["Si", 0.4982, 0.3324, 0.535], ["Si", 0.6668, 0.668, 0.5362], ["Si", 0.8329, 0.9994, 0.5361], ["Si", 0.666, 0.1645, 0.5345], ["Si", 0.833, 0.5004, 0.533], ["Si", 0.9984, 0.8335, 0.5355], ["Si", 0.0008, 0.3319, 0.5341], ["C", 0.1667, 0.5, 0.5217], ["C", 0.3333, 0.8333, 0.5217], ["C", 0.1667, 1.0, 0.5217], ["C", 0.3333, 0.3333, 0.5217], ["C", 0.5, 0.6667, 0.5217], ["C", 0.5, 0.1667, 0.5217], ["C", 0.6667, 0.5, 0.5217], ["C", 0.8333, 0.8333, 0.5217], ["C", 0.6667, 1.0, 0.5217], ["C", 0.8333, 0.3333, 0.5217], ["C", 0.0, 0.6667, 0.5217], ["C", 0.0, 0.1667, 0.5217], ["Si", 0.1667, 0.5, 0.481], ["Si", 0.3333, 0.8333, 0.481], ["Si", 0.1667, 1.0, 0.481], ["Si", 0.3333, 0.3333, 0.481], ["Si", 0.5, 0.6667, 0.481], ["Si", 0.5, 0.1667, 0.481], ["Si", 0.6667, 0.5, 0.481], ["Si", 0.8333, 0.8333, 0.481], ["Si", 0.6667, 1.0, 0.481], ["Si", 0.8333, 0.3333, 0.481], ["Si", 0.0, 0.6667, 0.481], ["Si", 0.0, 0.1667, 0.481], ["C", 0.1667, 0.6667, 0.4674], ["C", 0.3333, 0.0, 0.4674], ["C", 0.1667, 0.1667, 0.4674], ["C", 0.3333, 0.5, 0.4674], ["C", 0.5, 0.8333, 0.4674], ["C", 0.5, 0.3333, 0.4674], ["C", 0.6667, 0.6667, 0.4674], ["C", 0.8333, 0.0, 0.4674], ["C", 0.6667, 0.1667, 0.4674], ["C", 0.8333, 0.5, 0.4674], ["C", 0.0, 0.8333, 0.4674], ["C", 0.0, 0.3333, 0.4674], ["Si", 0.1667, 0.6667, 0.4268], ["Si", 0.3333, 0.0, 0.4268], ["Si", 0.1667, 0.1667, 0.4268], ["Si", 0.3333, 0.5, 0.4268], ["Si", 0.5, 0.8333, 0.4268], ["Si", 0.5, 0.3333, 0.4268], ["Si", 0.6667, 0.6667, 0.4268], ["Si", 0.8333, 0.0, 0.4268], ["Si", 0.6667, 0.1667, 0.4268], ["Si", 0.8333, 0.5, 0.4268], ["Si", 0.0, 0.8333, 0.4268], ["Si", 0.0, 0.3333, 0.4268], ["C", 1.0, 0.5, 0.4134], ["C", 0.1667, 0.8333, 0.4134], ["C", 0.0, 0.0, 0.4134], ["C", 0.1667, 0.3333, 0.4134], ["C", 0.3333, 0.6667, 0.4134], ["C", 0.3333, 0.1667, 0.4134], ["C", 0.5, 0.5, 0.4134], ["C", 0.6667, 0.8333, 0.4134], ["C", 0.5, 1.0, 0.4134], ["C", 0.6667, 0.3333, 0.4134], ["C", 0.8333, 0.6667, 0.4134], ["C", 0.8333, 0.1667, 0.4134], ["Si", 1.0, 0.5, 0.3727], ["Si", 0.1667, 0.8333, 0.3727], ["Si", 0.0, 0.0, 0.3727], ["Si", 0.1667, 0.3333, 0.3727], ["Si", 0.3333, 0.6667, 0.3727], ["Si", 0.3333, 0.1667, 0.3727], ["Si", 0.5, 0.5, 0.3727], ["Si", 0.6667, 0.8333, 0.3727], ["Si", 0.5, 1.0, 0.3727], ["Si", 0.6667, 0.3333, 0.3727], ["Si", 0.8333, 0.6667, 0.3727], ["Si", 0.8333, 0.1667, 0.3727], ["C", 0.1667, 0.6667, 0.3591], ["C", 0.3333, 0.0, 0.3591], ["C", 0.1667, 0.1667, 0.3591], ["C", 0.3333, 0.5, 0.3591], ["C", 0.5, 0.8333, 0.3591], ["C", 0.5, 0.3333, 0.3591], ["C", 0.6667, 0.6667, 0.3591], ["C", 0.8333, 0.0, 0.3591], ["C", 0.6667, 0.1667, 0.3591], ["C", 0.8333, 0.5, 0.3591], ["C", 0.0, 0.8333, 0.3591], ["C", 0.0, 0.3333, 0.3591], ["H", 0.1667, 0.6667, 0.3361], ["H", 0.3333, 0.0, 0.3361], ["H", 0.1667, 0.1667, 0.3361], ["H", 0.3333, 0.5, 0.3361], ["H", 0.5, 0.8333, 0.3361], ["H", 0.5, 0.3333, 0.3361], ["H", 0.6667, 0.6667, 0.3361], ["H", 0.8333, 0.0, 0.3361], ["H", 0.6667, 0.1667, 0.3361], ["H", 0.8333, 0.5, 0.3361], ["H", 0.0, 0.8333, 0.3361], ["H", 0.0, 0.3333, 0.3361], ["Si", 0.0028, 0.5017, 0.9984], ["Si", 0.1658, 0.8379, 0.9991], ["Si", 1.0, 0.0004, 0.0001], ["Si", 0.1675, 0.3319, 0.9981], ["Si", 0.3367, 0.6665, 0.9995], ["Si", 0.3407, 0.1715, 0.0013], ["Si", 0.5011, 0.499, 0.0026], ["Si", 0.665, 0.8332, 1.0], ["Si", 0.4966, 0.9972, 0.9988], ["Si", 0.6675, 0.3346, 0.0013], ["Si", 0.8327, 0.6718, 0.0005], ["Si", 0.8319, 0.1693, 0.9989], ["C", 0.1687, 0.6696, 0.0119], ["C", 0.3336, 0.0011, 0.0133], ["C", 0.1691, 0.1671, 0.0128], ["C", 0.3326, 0.4986, 0.0133], ["C", 0.5001, 0.8342, 0.0134], ["C", 0.5032, 0.335, 0.0156], ["C", 0.666, 0.6684, 0.0143], ["C", 0.8332, 0.0019, 0.0127], ["C", 0.6647, 0.1657, 0.0129], ["C", 0.8358, 0.5028, 0.0127], ["C", 0.0002, 0.8352, 0.0138], ["C", 0.0011, 0.3344, 0.0123], ["Si", 0.167, 0.6672, 0.0533], ["Si", 0.3333, 0.9998, 0.0539], ["Si", 0.167, 0.1667, 0.0537], ["Si", 0.3325, 0.4995, 0.0539], ["Si", 0.5, 0.8335, 0.0539], ["Si", 0.5005, 0.3333, 0.0551], ["Si", 0.6666, 0.6673, 0.0544], ["Si", 0.8331, 0.0003, 0.0536], ["Si", 0.6661, 0.166, 0.0537], ["Si", 0.8341, 0.5005, 0.0537], ["Si", 0.0002, 0.8337, 0.0541], ["Si", 0.0003, 0.3335, 0.0533], ["C", 0.1667, 0.5, 0.0676], ["C", 0.3333, 0.8333, 0.0676], ["C", 0.1667, 1.0, 0.0676], ["C", 0.3333, 0.3333, 0.0676], ["C", 0.5, 0.6667, 0.0676], ["C", 0.5, 0.1667, 0.0676], ["C", 0.6667, 0.5, 0.0676], ["C", 0.8333, 0.8333, 0.0676], ["C", 0.6667, 1.0, 0.0676], ["C", 0.8333, 0.3333, 0.0676], ["C", 0.0, 0.6667, 0.0676], ["C", 0.0, 0.1667, 0.0676], ["Si", 0.1667, 0.5, 0.1083], ["Si", 0.3333, 0.8333, 0.1083], ["Si", 0.1667, 1.0, 0.1083], ["Si", 0.3333, 0.3333, 0.1083], ["Si", 0.5, 0.6667, 0.1083], ["Si", 0.5, 0.1667, 0.1083], ["Si", 0.6667, 0.5, 0.1083], ["Si", 0.8333, 0.8333, 0.1083], ["Si", 0.6667, 1.0, 0.1083], ["Si", 0.8333, 0.3333, 0.1083], ["Si", 0.0, 0.6667, 0.1083], ["Si", 0.0, 0.1667, 0.1083], ["C", 0.1667, 0.6667, 0.1218], ["C", 0.3333, 0.0, 0.1218], ["C", 0.1667, 0.1667, 0.1218], ["C", 0.3333, 0.5, 0.1218], ["C", 0.5, 0.8333, 0.1218], ["C", 0.5, 0.3333, 0.1218], ["C", 0.6667, 0.6667, 0.1218], ["C", 0.8333, 0.0, 0.1218], ["C", 0.6667, 0.1667, 0.1218], ["C", 0.8333, 0.5, 0.1218], ["C", 0.0, 0.8333, 0.1218], ["C", 0.0, 0.3333, 0.1218], ["Si", 0.1667, 0.6667, 0.1624], ["Si", 0.3333, 0.0, 0.1624], ["Si", 0.1667, 0.1667, 0.1624], ["Si", 0.3333, 0.5, 0.1624], ["Si", 0.5, 0.8333, 0.1624], ["Si", 0.5, 0.3333, 0.1624], ["Si", 0.6667, 0.6667, 0.1624], ["Si", 0.8333, 0.0, 0.1624], ["Si", 0.6667, 0.1667, 0.1624], ["Si", 0.8333, 0.5, 0.1624], ["Si", 0.0, 0.8333, 0.1624], ["Si", 0.0, 0.3333, 0.1624], ["C", 1.0, 0.5, 0.1758], ["C", 0.1667, 0.8333, 0.1758], ["C", 0.0, 0.0, 0.1758], ["C", 0.1667, 0.3333, 0.1758], ["C", 0.3333, 0.6667, 0.1758], ["C", 0.3333, 0.1667, 0.1758], ["C", 0.5, 0.5, 0.1758], ["C", 0.6667, 0.8333, 0.1758], ["C", 0.5, 1.0, 0.1758], ["C", 0.6667, 0.3333, 0.1758], ["C", 0.8333, 0.6667, 0.1758], ["C", 0.8333, 0.1667, 0.1758], ["Si", 1.0, 0.5, 0.2166], ["Si", 0.1667, 0.8333, 0.2166], ["Si", 0.0, 0.0, 0.2166], ["Si", 0.1667, 0.3333, 0.2166], ["Si", 0.3333, 0.6667, 0.2166], ["Si", 0.3333, 0.1667, 0.2166], ["Si", 0.5, 0.5, 0.2166], ["Si", 0.6667, 0.8333, 0.2166], ["Si", 0.5, 1.0, 0.2166], ["Si", 0.6667, 0.3333, 0.2166], ["Si", 0.8333, 0.6667, 0.2166], ["Si", 0.8333, 0.1667, 0.2166], ["C", 0.1667, 0.6667, 0.2301], ["C", 0.3333, 0.0, 0.2301], ["C", 0.1667, 0.1667, 0.2301], ["C", 0.3333, 0.5, 0.2301], ["C", 0.5, 0.8333, 0.2301], ["C", 0.5, 0.3333, 0.2301], ["C", 0.6667, 0.6667, 0.2301], ["C", 0.8333, 0.0, 0.2301], ["C", 0.6667, 0.1667, 0.2301], ["C", 0.8333, 0.5, 0.2301], ["C", 0.0, 0.8333, 0.2301], ["C", 0.0, 0.3333, 0.2301], ["H", 0.1667, 0.6667, 0.2531], ["H", 0.3333, 0.0, 0.2531], ["H", 0.1667, 0.1667, 0.2531], ["H", 0.3333, 0.5, 0.2531], ["H", 0.5, 0.8333, 0.2531], ["H", 0.5, 0.3333, 0.2531], ["H", 0.6667, 0.6667, 0.2531], ["H", 0.8333, 0.0, 0.2531], ["H", 0.6667, 0.1667, 0.2531], ["H", 0.8333, 0.5, 0.2531], ["H", 0.0, 0.8333, 0.2531], ["H", 0.0, 0.3333, 0.2531], ["O", 0.5711, 0.1997, 0.8734], ["O", 0.5886, 0.9368, 0.8501], ["La", 0.5167, 0.6372, 0.9327], ["Be", 0.7175, 0.7421, 0.8738], ["La", 0.5376, 0.3117, 0.6581], ["La", 0.9888, 0.4596, 0.6514], ["O", 0.8533, 0.7439, 0.7183], ["O", 0.4776, 0.9106, 0.9011], ["La", 0.3871, 0.9837, 0.8553], ["Be", 0.9748, 0.107, 0.7937], ["La", 0.5871, 0.569, 0.7342], ["O", 0.4417, 0.0919, 0.6844], ["O", 0.3478, 0.6631, 0.9644], ["O", 0.685, 0.8423, 0.8959], ["O", 0.5027, 0.4923, 0.6262], ["O", 0.9128, 0.1652, 0.767], ["O", 0.3305, 0.3318, 0.8533], ["O", 0.8472, 0.1944, 0.6246], ["O", 0.1466, 0.1863, 0.7996], ["La", 0.1552, 0.374, 0.7315], ["La", 0.0909, 0.1566, 0.8554], ["O", 0.9887, 0.4821, 0.7476], ["O", 0.8859, 0.1373, 0.8197], ["Be", 0.8318, 0.1861, 0.7925], ["Be", 0.9389, 0.8844, 0.823], ["La", 0.0401, 0.7056, 0.7266], ["O", 0.5073, 0.013, 0.6252], ["O", 0.5069, 0.4829, 0.9674], ["O", 0.8194, 0.4821, 0.8438], ["O", 0.8226, 0.1719, 0.9636], ["O", 0.2254, 0.7238, 0.8401], ["O", 0.6429, 0.5497, 0.7862], ["La", 0.2435, 0.6806, 0.7918], ["La", 0.0627, 0.3737, 0.9248], ["La", 0.5933, 0.1493, 0.9271], ["O", 0.1618, 0.3494, 0.6252], ["O", 0.0434, 0.7254, 0.7849], ["O", 0.3711, 0.5772, 0.8087], ["La", 0.8028, 0.7635, 0.6604], ["Be", 0.587, 0.8945, 0.8821], ["O", 0.484, 0.9874, 0.9636], ["O", 0.6599, 0.827, 0.9645], ["O", 0.9989, 0.0003, 0.9646], ["O", 0.3438, 0.3172, 0.6794], ["O", 0.773, 0.6463, 0.8929], ["La", 0.687, 0.0427, 0.6627], ["La", 0.2622, 0.765, 0.93], ["O", 0.1651, 0.8538, 0.9637], ["O", 0.0617, 0.3541, 0.8652], ["La", 0.3552, 0.1807, 0.7217], ["O", 0.3015, 0.5625, 0.909], ["O", 0.2133, 0.9267, 0.8948], ["O", 0.0839, 0.666, 0.6797], ["La", 0.3952, 0.3698, 0.8015], ["La", 0.5764, 0.4226, 0.8716], ["O", 0.3578, 0.5865, 0.7164], ["La", 0.83, 0.0054, 0.9329], ["O", 0.8112, 0.2105, 0.9056], ["O", 0.0039, 0.5041, 0.9628], ["O", 0.7182, 0.0866, 0.7141], ["La", 0.1897, 0.065, 0.9336], ["La", 0.3021, 0.8711, 0.6588], ["La", 0.3612, 0.5392, 0.662], ["O", 0.8277, 0.8207, 0.8465], ["La", 0.1039, 0.1631, 0.6615], ["O", 0.36, 0.3631, 0.752], ["O", 0.1422, 0.8093, 0.6229], ["O", 0.3284, 0.1599, 0.6265], ["La", 0.8032, 0.2473, 0.8552], ["La", 0.8317, 0.5393, 0.9345], ["O", 0.4263, 0.1433, 0.806], ["O", 0.6692, 0.8358, 0.6269], ["O", 0.4677, 0.8279, 0.6853], ["O", 0.0885, 0.3685, 0.6822], ["La", 0.8291, 0.5135, 0.7949], ["O", 0.7259, 0.2438, 0.7974], ["O", 0.1666, 0.3234, 0.963], ["O", 0.0981, 0.934, 0.8338], ["O", 0.5372, 0.3639, 0.9203], ["O", 0.9895, 0.9796, 0.6254], ["O", 0.9135, 0.9286, 0.7925], ["O", 0.5592, 0.6347, 0.858], ["La", 0.1771, 0.9859, 0.7864], ["O", 0.3106, 0.6682, 0.6254], ["O", 0.1108, 0.1361, 0.7179], ["O", 0.8283, 0.6841, 0.9656], ["Be", 0.5086, 0.7295, 0.7042], ["O", 0.608, 0.8019, 0.7333], ["La", 0.624, 0.798, 0.8153], ["La", 0.861, 0.9753, 0.7302], ["Be", 0.5596, 0.1707, 0.787], ["O", 0.6046, 0.3885, 0.7094], ["O", 0.7696, 0.318, 0.6707], ["La", 0.0032, 0.7156, 0.8666], ["O", 0.8666, 0.9883, 0.6786], ["O", 0.5861, 0.6579, 0.6844], ["O", 0.6547, 0.338, 0.9656], ["O", 0.0368, 0.5979, 0.9051], ["O", 0.8255, 0.6185, 0.624], ["O", 0.0546, 0.1336, 0.9062], ["O", 0.247, 0.9188, 0.7398], ["Be", 0.5102, 0.3472, 0.9544], ["La", 0.4866, 0.9363, 0.7358], ["O", 0.5486, 0.171, 0.7534], ["La", 0.2952, 0.5513, 0.8598], ["La", 0.7619, 0.309, 0.7231], ["O", 0.3725, 0.1957, 0.9659], ["O", 0.4627, 0.8674, 0.786]]}, "definitions": "The barrier for holes is the channel's valence edge less the insulator's, and that for electrons is the insulator's conduction edge less the channel's. By our own rule, the glass's valence edge passes over one filled level for every 20 anions, which in oxides usually puts it 0.2 to 0.7 eV under the highest, and with nitrogen can put it further. Its conduction edge passes over up to as many empty levels that are spread over fewer than ten atoms.", "run_times": ["r²SCAN and HSE06 on the channel's crystal (8 atoms): 8 s on 16 vCPUs (Intel Xeon).", "melt, quench and vibrations of the glass with PET-MAD, 6 runs (96 atoms): 1,559 to 2,398 s each on 4 vCPUs (AMD EPYC).", "r²SCAN relaxation of the glass in the DFT code, 6 runs (96 atoms): 263 to 1,312 s each on 16 vCPUs (Intel Xeon).", "levels of the glass in the DFT code, once with HSE06 and twice with dielectric-dependent PBE0, 6 runs (96 atoms): 370 to 572 s each on 16 vCPUs (Intel Xeon).", "melt and quench of the insulator on the channel with PET-MAD, 10 runs (276 atoms): 1,299 to 2,376 s each on 16 vCPUs (AMD EPYC).", "r²SCAN relaxation of the stack in the DFT code, 10 runs (372 atoms): 237 to 580 s each on 16 vCPUs (Intel Xeon)."]}